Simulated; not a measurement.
{"material": "amorphous Ta₁O₂.₁₄N₀.₂₄ on GaN", "family": "amorphous insulators on GaN and silicon carbide", "design": {"channel": "GaN", "host": "Ta", "guest": null, "share": 0.5, "nitrogen": 0.1}, "what": "one periodic stack of amorphous Ta₁O₂.₁₄N₀.₂₄ and GaN(0001), with two interfaces", "formula": "Ga120Ta30H18N128O72", "method": "Quenched from the melt with the learned potential PET-MAD, and partly relaxed in r²SCAN with the channel's inner planes held. The barriers use this stack's line-up, HSE06 edges for the channel, and dielectric-dependent PBE0 edges for the vibrating glass. The channel is two mirrored halves, whose backs are capped with hydrogen and face each other across a gap.", "check_against_measurements": {"summary": "Barriers for holes were compared with 18 photoemission values from three groups, mostly of simple oxides on GaN. A change of insulator within one group's values was 0.63 eV off, against 1.03 eV for predicting no change, but among the metal oxides alone it was hardly better than predicting no change. Barriers for electrons failed the same check (1.6 eV off, no better than no change), and oxynitrides, the interface's own dipole and the other properties are unchecked.", "properties": {"barrier for holes": {"bar": "missed, with an error in a change of 0.63 eV, where 0.5 was allowed and predicting no change gives 1.03", "least_change_taken_as_resolved": "0.65 eV"}}, "failed": {"barrier for electrons": "an error in a change of 1.63 eV, against a bar of 0.50 and 1.60 for predicting no change"}}, "known_limit": "Against 12 measured cases on GaN and SiC, ten of this method's conduction edges were within about 0.8 eV, as often high as low. MgO's was about 3 eV too low, and that of an oxide of Al and Ti 1.5 eV too high. So a change in the barrier for electrons between insulators was no better than predicting none.", "caveats": ["By our own rule, a cell is partly crystallised if its cations' strongest Bragg peak is over half a perfect crystal's. Glassy ones have 0.15 to 0.4 of it, and some lie between.", "The hybrid's gaps of these glasses can miss those of real films by about 2 eV either way. Silica's is 9.9 eV against a measured 8.9 (Afanas'ev and Stesmans, 2000), and MgO's barriers on GaN are 2.3 eV for holes and 0.1 for electrons, against a measured 1.2 and 2.8 (Supardan and colleagues, 2019)."], "against_photoemission": "This very pair wasn't compared. In the check's Ta₂O₅ on GaN, the insulator's conduction edge over the channel's valence edge is 0.78 eV above one group's measured value, and the barrier for holes is 0.44 eV above one group's measured value. Nitrogen moves the valence edge, and this design may miss by another amount.", "quench_ps": 13.8, "partly_crystallised": false, "strongest_bragg_peak_of_the_cations": 0.317, "barriers_ev": {"electrons": 1.139, "holes": 0.489}, "r2scan_gap_at_one_k_point_ev": 1.791, "largest_force_left_ev_angstrom": 0.083, "structure_from_learned_potential": {"lattice_angstrom": [[9.567, 5.524, 0.0], [-9.567, 5.524, 0.0], [0.0, 0.0, 46.238]], "sites_fractional": [["Ga", 0.9976, 0.5012, 0.6084], ["Ga", 0.1744, 0.8416, 0.6078], ["Ga", 0.9973, 0.0013, 0.6112], ["Ga", 0.1684, 0.341, 0.6045], ["Ga", 0.3385, 0.6735, 0.6076], ["Ga", 0.3352, 0.1683, 0.5995], ["Ga", 0.4999, 0.5034, 0.6041], ["Ga", 0.6717, 0.8363, 0.6048], ["Ga", 0.512, 0.0078, 0.6037], ["Ga", 0.6699, 0.3353, 0.607], ["Ga", 0.8338, 0.6657, 0.6067], ["Ga", 0.837, 0.1714, 0.606], ["N", 0.1674, 0.6701, 0.5948], ["N", 0.3402, 0.0044, 0.5914], ["N", 0.1658, 0.1674, 0.5946], ["N", 0.3348, 0.507, 0.5921], ["N", 0.5043, 0.8361, 0.5919], ["N", 0.5018, 0.3356, 0.5925], ["N", 0.6701, 0.6673, 0.5913], ["N", 0.8394, 0.0047, 0.5929], ["N", 0.6731, 0.1745, 0.5912], ["N", 0.8347, 0.5019, 0.5926], ["N", 0.0035, 0.8379, 0.5956], ["N", 0.0015, 0.3392, 0.5916], ["Ga", 0.1662, 0.6662, 0.5517], ["Ga", 0.3339, 0.9988, 0.5493], ["Ga", 0.164, 0.1659, 0.5505], ["Ga", 0.3334, 0.5017, 0.5502], ["Ga", 0.5004, 0.8328, 0.5501], ["Ga", 0.5023, 0.335, 0.5497], ["Ga", 0.6679, 0.6671, 0.5499], ["Ga", 0.8346, 0.001, 0.5508], ["Ga", 0.6682, 0.1683, 0.5499], ["Ga", 0.8342, 0.5004, 0.5508], ["Ga", 0.0003, 0.8342, 0.5519], ["Ga", 0.9991, 0.3345, 0.5503], ["N", 0.0, 0.5, 0.5368], ["N", 0.1667, 0.8333, 0.5368], ["N", 0.0, 0.0, 0.5368], ["N", 0.1667, 0.3333, 0.5368], ["N", 0.3333, 0.6667, 0.5368], ["N", 0.3333, 0.1667, 0.5368], ["N", 0.5, 0.5, 0.5368], ["N", 0.6667, 0.8333, 0.5368], ["N", 0.5, 0.0, 0.5368], ["N", 0.6667, 0.3333, 0.5368], ["N", 0.8333, 0.6667, 0.5368], ["N", 0.8333, 0.1667, 0.5368], ["Ga", 0.0, 0.5, 0.4945], ["Ga", 0.1667, 0.8333, 0.4945], ["Ga", 0.0, 0.0, 0.4945], ["Ga", 0.1667, 0.3333, 0.4945], ["Ga", 0.3333, 0.6667, 0.4945], ["Ga", 0.3333, 0.1667, 0.4945], ["Ga", 0.5, 0.5, 0.4945], ["Ga", 0.6667, 0.8333, 0.4945], ["Ga", 0.5, 0.0, 0.4945], ["Ga", 0.6667, 0.3333, 0.4945], ["Ga", 0.8333, 0.6667, 0.4945], ["Ga", 0.8333, 0.1667, 0.4945], ["N", 0.1667, 0.6667, 0.4806], ["N", 0.3333, 1.0, 0.4806], ["N", 0.1667, 0.1667, 0.4806], ["N", 0.3333, 0.5, 0.4806], ["N", 0.5, 0.8333, 0.4806], ["N", 0.5, 0.3333, 0.4806], ["N", 0.6667, 0.6667, 0.4806], ["N", 0.8333, 1.0, 0.4806], ["N", 0.6667, 0.1667, 0.4806], ["N", 0.8333, 0.5, 0.4806], ["N", 0.0, 0.8333, 0.4806], ["N", 1.0, 0.3333, 0.4806], ["Ga", 0.1667, 0.6667, 0.4383], ["Ga", 0.3333, 1.0, 0.4383], ["Ga", 0.1667, 0.1667, 0.4383], ["Ga", 0.3333, 0.5, 0.4383], ["Ga", 0.5, 0.8333, 0.4383], ["Ga", 0.5, 0.3333, 0.4383], ["Ga", 0.6667, 0.6667, 0.4383], ["Ga", 0.8333, 1.0, 0.4383], ["Ga", 0.6667, 0.1667, 0.4383], ["Ga", 0.8333, 0.5, 0.4383], ["Ga", 0.0, 0.8333, 0.4383], ["Ga", 1.0, 0.3333, 0.4383], ["N", 0.0, 0.5, 0.4245], ["N", 0.1667, 0.8333, 0.4245], ["N", 0.0, 0.0, 0.4245], ["N", 0.1667, 0.3333, 0.4245], ["N", 0.3333, 0.6667, 0.4245], ["N", 0.3333, 0.1667, 0.4245], ["N", 0.5, 0.5, 0.4245], ["N", 0.6667, 0.8333, 0.4245], ["N", 0.5, 0.0, 0.4245], ["N", 0.6667, 0.3333, 0.4245], ["N", 0.8333, 0.6667, 0.4245], ["N", 0.8333, 0.1667, 0.4245], ["Ga", 0.0, 0.5, 0.3821], ["Ga", 0.1667, 0.8333, 0.3821], ["Ga", 0.0, 0.0, 0.3821], ["Ga", 0.1667, 0.3333, 0.3821], ["Ga", 0.3333, 0.6667, 0.3821], ["Ga", 0.3333, 0.1667, 0.3821], ["Ga", 0.5, 0.5, 0.3821], ["Ga", 0.6667, 0.8333, 0.3821], ["Ga", 0.5, 0.0, 0.3821], ["Ga", 0.6667, 0.3333, 0.3821], ["Ga", 0.8333, 0.6667, 0.3821], ["Ga", 0.8333, 0.1667, 0.3821], ["N", 0.1667, 0.6667, 0.3683], ["N", 0.3333, 1.0, 0.3683], ["N", 0.1667, 0.1667, 0.3683], ["N", 0.3333, 0.5, 0.3683], ["N", 0.5, 0.8333, 0.3683], ["N", 0.5, 0.3333, 0.3683], ["N", 0.6667, 0.6667, 0.3683], ["N", 0.8333, 1.0, 0.3683], ["N", 0.6667, 0.1667, 0.3683], ["N", 0.8333, 0.5, 0.3683], ["N", 0.0, 0.8333, 0.3683], ["N", 1.0, 0.3333, 0.3683], ["H", 0.3333, 1.0, 0.3462], ["H", 0.1667, 0.1667, 0.3462], ["H", 0.3333, 0.5, 0.3462], ["H", 0.5, 0.8333, 0.3462], ["H", 0.6667, 0.6667, 0.3462], ["H", 0.6667, 0.1667, 0.3462], ["H", 0.8333, 0.5, 0.3462], ["H", 0.0, 0.8333, 0.3462], ["H", 1.0, 0.3333, 0.3462], ["Ga", 0.0003, 0.5018, 0.999], ["Ga", 0.1677, 0.8337, 0.0021], ["Ga", 0.0008, 0.0008, 0.0019], ["Ga", 0.1649, 0.3376, 0.0012], ["Ga", 0.3302, 0.6702, 0.9993], ["Ga", 0.3322, 0.1691, 0.0018], ["Ga", 0.5009, 0.5081, 0.0009], ["Ga", 0.6671, 0.8378, 0.0001], ["Ga", 0.4983, 0.0002, 0.9992], ["Ga", 0.664, 0.3373, 0.9951], ["Ga", 0.8335, 0.6698, 0.0004], ["Ga", 0.8356, 0.1677, 0.001], ["N", 0.1645, 0.6657, 0.0146], ["N", 0.3352, 0.0035, 0.0151], ["N", 0.167, 0.1713, 0.0147], ["N", 0.3321, 0.5035, 0.0138], ["N", 0.4967, 0.8349, 0.0142], ["N", 0.5011, 0.3385, 0.0128], ["N", 0.6684, 0.6724, 0.0148], ["N", 0.834, 0.0008, 0.0151], ["N", 0.6665, 0.1714, 0.0114], ["N", 0.831, 0.4989, 0.0122], ["N", 0.0004, 0.834, 0.0143], ["N", 0.9977, 0.3356, 0.0147], ["Ga", 0.1666, 0.6659, 0.0563], ["Ga", 0.3342, 0.0003, 0.0565], ["Ga", 0.167, 0.1675, 0.0566], ["Ga", 0.3334, 0.5008, 0.056], ["Ga", 0.4993, 0.8335, 0.0559], ["Ga", 0.5013, 0.3344, 0.0554], ["Ga", 0.6672, 0.6679, 0.0563], ["Ga", 0.833, 0.9997, 0.0566], ["Ga", 0.6663, 0.168, 0.0549], ["Ga", 0.8328, 0.4989, 0.055], ["Ga", 0.9999, 0.833, 0.0564], ["Ga", 0.9996, 0.3339, 0.0563], ["N", 0.0, 0.5, 0.07], ["N", 0.1667, 0.8333, 0.07], ["N", 0.0, 0.0, 0.07], ["N", 0.1667, 0.3333, 0.07], ["N", 0.3333, 0.6667, 0.07], ["N", 0.3333, 0.1667, 0.07], ["N", 0.5, 0.5, 0.07], ["N", 0.6667, 0.8333, 0.07], ["N", 0.5, 0.0, 0.07], ["N", 0.6667, 0.3333, 0.07], ["N", 0.8333, 0.6667, 0.07], ["N", 0.8333, 0.1667, 0.07], ["Ga", 0.0, 0.5, 0.1123], ["Ga", 0.1667, 0.8333, 0.1123], ["Ga", 0.0, 0.0, 0.1123], ["Ga", 0.1667, 0.3333, 0.1123], ["Ga", 0.3333, 0.6667, 0.1123], ["Ga", 0.3333, 0.1667, 0.1123], ["Ga", 0.5, 0.5, 0.1123], ["Ga", 0.6667, 0.8333, 0.1123], ["Ga", 0.5, 0.0, 0.1123], ["Ga", 0.6667, 0.3333, 0.1123], ["Ga", 0.8333, 0.6667, 0.1123], ["Ga", 0.8333, 0.1667, 0.1123], ["N", 0.1667, 0.6667, 0.1262], ["N", 0.3333, 1.0, 0.1262], ["N", 0.1667, 0.1667, 0.1262], ["N", 0.3333, 0.5, 0.1262], ["N", 0.5, 0.8333, 0.1262], ["N", 0.5, 0.3333, 0.1262], ["N", 0.6667, 0.6667, 0.1262], ["N", 0.8333, 1.0, 0.1262], ["N", 0.6667, 0.1667, 0.1262], ["N", 0.8333, 0.5, 0.1262], ["N", 0.0, 0.8333, 0.1262], ["N", 1.0, 0.3333, 0.1262], ["Ga", 0.1667, 0.6667, 0.1685], ["Ga", 0.3333, 1.0, 0.1685], ["Ga", 0.1667, 0.1667, 0.1685], ["Ga", 0.3333, 0.5, 0.1685], ["Ga", 0.5, 0.8333, 0.1685], ["Ga", 0.5, 0.3333, 0.1685], ["Ga", 0.6667, 0.6667, 0.1685], ["Ga", 0.8333, 1.0, 0.1685], ["Ga", 0.6667, 0.1667, 0.1685], ["Ga", 0.8333, 0.5, 0.1685], ["Ga", 0.0, 0.8333, 0.1685], ["Ga", 1.0, 0.3333, 0.1685], ["N", 0.0, 0.5, 0.1824], ["N", 0.1667, 0.8333, 0.1824], ["N", 0.0, 0.0, 0.1824], ["N", 0.1667, 0.3333, 0.1824], ["N", 0.3333, 0.6667, 0.1824], ["N", 0.3333, 0.1667, 0.1824], ["N", 0.5, 0.5, 0.1824], ["N", 0.6667, 0.8333, 0.1824], ["N", 0.5, 0.0, 0.1824], ["N", 0.6667, 0.3333, 0.1824], ["N", 0.8333, 0.6667, 0.1824], ["N", 0.8333, 0.1667, 0.1824], ["Ga", 0.0, 0.5, 0.2247], ["Ga", 0.1667, 0.8333, 0.2247], ["Ga", 0.0, 0.0, 0.2247], ["Ga", 0.1667, 0.3333, 0.2247], ["Ga", 0.3333, 0.6667, 0.2247], ["Ga", 0.3333, 0.1667, 0.2247], ["Ga", 0.5, 0.5, 0.2247], ["Ga", 0.6667, 0.8333, 0.2247], ["Ga", 0.5, 0.0, 0.2247], ["Ga", 0.6667, 0.3333, 0.2247], ["Ga", 0.8333, 0.6667, 0.2247], ["Ga", 0.8333, 0.1667, 0.2247], ["N", 0.1667, 0.6667, 0.2385], ["N", 0.3333, 1.0, 0.2385], ["N", 0.1667, 0.1667, 0.2385], ["N", 0.3333, 0.5, 0.2385], ["N", 0.5, 0.8333, 0.2385], ["N", 0.5, 0.3333, 0.2385], ["N", 0.6667, 0.6667, 0.2385], ["N", 0.8333, 1.0, 0.2385], ["N", 0.6667, 0.1667, 0.2385], ["N", 0.8333, 0.5, 0.2385], ["N", 0.0, 0.8333, 0.2385], ["N", 1.0, 0.3333, 0.2385], ["H", 0.3333, 1.0, 0.2606], ["H", 0.1667, 0.1667, 0.2606], ["H", 0.3333, 0.5, 0.2606], ["H", 0.5, 0.8333, 0.2606], ["H", 0.6667, 0.6667, 0.2606], ["H", 0.6667, 0.1667, 0.2606], ["H", 0.8333, 0.5, 0.2606], ["H", 0.0, 0.8333, 0.2606], ["H", 1.0, 0.3333, 0.2606], ["O", 0.8103, 0.7648, 0.7996], ["O", 0.2236, 0.605, 0.8269], ["O", 0.5073, 0.8225, 0.8478], ["Ta", 0.7845, 0.4743, 0.6739], ["O", 0.2762, 0.8329, 0.7968], ["O", 0.491, 0.5131, 0.6433], ["O", 0.5388, 0.0199, 0.6431], ["N", 0.4973, 0.3815, 0.9107], ["N", 0.8392, 0.184, 0.646], ["O", 0.2841, 0.1582, 0.832], ["O", 0.6414, 0.3606, 0.9549], ["Ta", 0.0064, 0.3336, 0.6667], ["O", 0.1226, 0.4811, 0.6968], ["O", 0.5427, 0.8646, 0.9117], ["Ta", 0.1366, 0.7869, 0.8849], ["O", 0.1736, 0.924, 0.9118], ["Ta", 0.8973, 0.3361, 0.8132], ["Ta", 0.3362, 0.3816, 0.8972], ["O", 0.2727, 0.3935, 0.807], ["O", 0.7551, 0.9281, 0.8227], ["O", 0.7897, 0.3012, 0.6915], ["O", 0.998, 0.0039, 0.6517], ["Ta", 0.1116, 0.6218, 0.714], ["N", 0.3297, 0.5236, 0.9169], ["Ta", 0.7688, 0.558, 0.7925], ["Ta", 0.6368, 0.6508, 0.6642], ["O", 0.9391, 0.5895, 0.7031], ["O", 0.3256, 0.6599, 0.9589], ["O", 0.1741, 0.29, 0.8677], ["Ta", 0.5027, 0.7065, 0.9354], ["O", 0.1974, 0.8416, 0.9634], ["O", 0.6562, 0.3122, 0.8711], ["Ta", 0.2418, 0.1139, 0.7433], ["O", 0.1858, 0.2108, 0.9164], ["O", 0.1718, 0.6429, 0.7526], ["Ta", 0.1659, 0.2345, 0.8288], ["O", 0.9863, 0.0422, 0.8568], ["O", 0.7634, 0.1209, 0.8621], ["O", 0.9666, 0.4847, 0.6487], ["Ta", 0.698, 0.0164, 0.9333], ["O", 0.0234, 0.3335, 0.9071], ["Ta", 0.6921, 0.1136, 0.6764], ["O", 0.5104, 0.9921, 0.6938], ["Ta", 0.9463, 0.1808, 0.8783], ["O", 0.7568, 0.1566, 0.8043], ["O", 0.4154, 0.5125, 0.8615], ["O", 0.9145, 0.4493, 0.8467], ["Ta", 0.0294, 0.162, 0.9403], ["O", 0.4893, 0.0686, 0.828], ["O", 0.767, 0.6048, 0.7531], ["O", 0.2415, 0.9039, 0.645], ["O", 0.0204, 0.2086, 0.6927], ["O", 0.8508, 0.1437, 0.9617], ["Ta", 0.3695, 0.8757, 0.6661], ["O", 0.3732, 0.1339, 0.7201], ["O", 0.2625, 0.8797, 0.8549], ["Ta", 0.9443, 0.0079, 0.6898], ["O", 0.1372, 0.334, 0.9614], ["O", 0.7117, 0.8314, 0.7506], ["O", 0.5222, 0.5517, 0.9617], ["O", 0.0747, 0.0241, 0.7193], ["O", 0.722, 0.5506, 0.8349], ["Ta", 0.5977, 0.272, 0.9103], ["Ta", 0.2929, 0.9912, 0.8187], ["Ta", 0.4022, 0.6358, 0.8368], ["O", 0.2722, 0.0484, 0.7791], ["O", 0.9785, 0.6479, 0.7964], ["O", 0.6941, 0.817, 0.6431], ["O", 0.5597, 0.6916, 0.6959], ["O", 0.7687, 0.0149, 0.6933], ["O", 0.636, 0.673, 0.9142], ["O", 0.7034, 0.1846, 0.9214], ["Ta", 0.6816, 0.6714, 0.7249], ["O", 0.9515, 0.7021, 0.8706], ["Ta", 0.6273, 0.0164, 0.8309], ["O", 0.2868, 0.2981, 0.7537], ["Ta", 0.3204, 0.0007, 0.9425], ["N", 0.8662, 0.0519, 0.9105], ["O", 0.3224, 0.145, 0.9621], ["Ta", 0.8016, 0.5073, 0.8655], ["N", 0.6716, 0.528, 0.695], ["O", 0.4372, 0.0998, 0.9082], ["O", 0.0833, 0.8911, 0.8231], ["O", 0.2395, 0.7882, 0.6978], ["Ta", 0.9415, 0.9314, 0.8224], ["Ta", 0.1503, 0.5175, 0.9308], ["O", 0.0389, 0.0905, 0.7998], ["O", 0.0199, 0.0205, 0.9624], ["Ta", 0.6516, 0.8139, 0.7887], ["O", 0.7759, 0.5063, 0.9074], ["O", 0.361, 0.7249, 0.6467], ["O", 0.498, 0.5674, 0.7447], ["N", 0.4927, 0.6373, 0.8007], ["N", 0.1575, 0.647, 0.9032], ["O", 0.9983, 0.2644, 0.8347], ["O", 0.1509, 0.3633, 0.643], ["O", 0.5642, 0.918, 0.7923], ["O", 0.8292, 0.8098, 0.6992], ["N", 0.6421, 0.8542, 0.9608], ["Ta", 0.6672, 0.5468, 0.9367], ["Ta", 0.1422, 0.6451, 0.793], ["O", 0.7794, 0.3968, 0.7932], ["O", 0.8142, 0.6601, 0.9611], ["O", 0.0413, 0.4335, 0.7876], ["O", 0.5602, 0.4243, 0.7879], ["O", 0.0277, 0.5086, 0.9598], ["Ta", 0.4202, 0.4525, 0.7762], ["O", 0.8039, 0.6295, 0.6465], ["O", 0.6624, 0.3394, 0.6464], ["O", 0.4892, 0.008, 0.9586]]}, "structure_after_r2scan": {"lattice_angstrom": [[9.567, 5.524, 0.0], [-9.567, 5.524, 0.0], [0.0, 0.0, 46.238]], "sites_fractional": [["Ga", 0.9989, 0.4988, 0.6085], ["Ga", 0.1744, 0.8397, 0.608], ["Ga", 0.9963, 0.9978, 0.6116], ["Ga", 0.169, 0.3385, 0.6049], ["Ga", 0.3389, 0.6725, 0.6079], ["Ga", 0.3355, 0.1661, 0.6004], ["Ga", 0.5006, 0.501, 0.604], ["Ga", 0.671, 0.8333, 0.6053], ["Ga", 0.5129, 0.0044, 0.6033], ["Ga", 0.67, 0.3317, 0.6076], ["Ga", 0.8338, 0.6627, 0.6068], ["Ga", 0.8375, 0.1693, 0.6063], ["N", 0.1679, 0.6689, 0.5947], ["N", 0.3406, 0.0023, 0.5917], ["N", 0.1656, 0.1646, 0.5946], ["N", 0.3352, 0.5053, 0.5923], ["N", 0.5045, 0.833, 0.5916], ["N", 0.5027, 0.3329, 0.5926], ["N", 0.6709, 0.6655, 0.5914], ["N", 0.8387, 0.0016, 0.5931], ["N", 0.6736, 0.1723, 0.5911], ["N", 0.8347, 0.4986, 0.5928], ["N", 0.0036, 0.8354, 0.5956], ["N", 0.0027, 0.3372, 0.5917], ["Ga", 0.1663, 0.6661, 0.5518], ["Ga", 0.334, 0.9987, 0.5495], ["Ga", 0.1639, 0.1656, 0.5507], ["Ga", 0.3333, 0.5016, 0.5504], ["Ga", 0.5005, 0.8323, 0.5501], ["Ga", 0.5024, 0.3345, 0.5499], ["Ga", 0.6681, 0.6672, 0.5501], ["Ga", 0.8344, 0.0006, 0.5511], ["Ga", 0.6684, 0.1683, 0.55], ["Ga", 0.8339, 0.4998, 0.551], ["Ga", 0.0001, 0.8339, 0.552], ["Ga", 0.9993, 0.3343, 0.5505], ["N", 0.0, 0.5, 0.5368], ["N", 0.1667, 0.8333, 0.5368], ["N", 0.0, 0.0, 0.5368], ["N", 0.1667, 0.3333, 0.5368], ["N", 0.3333, 0.6667, 0.5368], ["N", 0.3333, 0.1667, 0.5368], ["N", 0.5, 0.5, 0.5368], ["N", 0.6667, 0.8333, 0.5368], ["N", 0.5, 0.0, 0.5368], ["N", 0.6667, 0.3333, 0.5368], ["N", 0.8333, 0.6667, 0.5368], ["N", 0.8333, 0.1667, 0.5368], ["Ga", 0.0, 0.5, 0.4945], ["Ga", 0.1667, 0.8333, 0.4945], ["Ga", 0.0, 0.0, 0.4945], ["Ga", 0.1667, 0.3333, 0.4945], ["Ga", 0.3333, 0.6667, 0.4945], ["Ga", 0.3333, 0.1667, 0.4945], ["Ga", 0.5, 0.5, 0.4945], ["Ga", 0.6667, 0.8333, 0.4945], ["Ga", 0.5, 0.0, 0.4945], ["Ga", 0.6667, 0.3333, 0.4945], ["Ga", 0.8333, 0.6667, 0.4945], ["Ga", 0.8333, 0.1667, 0.4945], ["N", 0.1667, 0.6667, 0.4806], ["N", 0.3333, 1.0, 0.4806], ["N", 0.1667, 0.1667, 0.4806], ["N", 0.3333, 0.5, 0.4806], ["N", 0.5, 0.8333, 0.4806], ["N", 0.5, 0.3333, 0.4806], ["N", 0.6667, 0.6667, 0.4806], ["N", 0.8333, 1.0, 0.4806], ["N", 0.6667, 0.1667, 0.4806], ["N", 0.8333, 0.5, 0.4806], ["N", 0.0, 0.8333, 0.4806], ["N", 1.0, 0.3333, 0.4806], ["Ga", 0.1667, 0.6667, 0.4383], ["Ga", 0.3333, 1.0, 0.4383], ["Ga", 0.1667, 0.1667, 0.4383], ["Ga", 0.3333, 0.5, 0.4383], ["Ga", 0.5, 0.8333, 0.4383], ["Ga", 0.5, 0.3333, 0.4383], ["Ga", 0.6667, 0.6667, 0.4383], ["Ga", 0.8333, 1.0, 0.4383], ["Ga", 0.6667, 0.1667, 0.4383], ["Ga", 0.8333, 0.5, 0.4383], ["Ga", 0.0, 0.8333, 0.4383], ["Ga", 1.0, 0.3333, 0.4383], ["N", 0.0, 0.5, 0.4245], ["N", 0.1667, 0.8333, 0.4245], ["N", 0.0, 0.0, 0.4245], ["N", 0.1667, 0.3333, 0.4245], ["N", 0.3333, 0.6667, 0.4245], ["N", 0.3333, 0.1667, 0.4245], ["N", 0.5, 0.5, 0.4245], ["N", 0.6667, 0.8333, 0.4245], ["N", 0.5, 0.0, 0.4245], ["N", 0.6667, 0.3333, 0.4245], ["N", 0.8333, 0.6667, 0.4245], ["N", 0.8333, 0.1667, 0.4245], ["Ga", 0.0, 0.5, 0.3821], ["Ga", 0.1667, 0.8333, 0.3821], ["Ga", 0.0, 0.0, 0.3821], ["Ga", 0.1667, 0.3333, 0.3821], ["Ga", 0.3333, 0.6667, 0.3821], ["Ga", 0.3333, 0.1667, 0.3821], ["Ga", 0.5, 0.5, 0.3821], ["Ga", 0.6667, 0.8333, 0.3821], ["Ga", 0.5, 0.0, 0.3821], ["Ga", 0.6667, 0.3333, 0.3821], ["Ga", 0.8333, 0.6667, 0.3821], ["Ga", 0.8333, 0.1667, 0.3821], ["N", 0.1667, 0.6667, 0.3683], ["N", 0.3333, 1.0, 0.3683], ["N", 0.1667, 0.1667, 0.3683], ["N", 0.3333, 0.5, 0.3683], ["N", 0.5, 0.8333, 0.3683], ["N", 0.5, 0.3333, 0.3683], ["N", 0.6667, 0.6667, 0.3683], ["N", 0.8333, 1.0, 0.3683], ["N", 0.6667, 0.1667, 0.3683], ["N", 0.8333, 0.5, 0.3683], ["N", 0.0, 0.8333, 0.3683], ["N", 1.0, 0.3333, 0.3683], ["H", 0.3333, 1.0, 0.3462], ["H", 0.1667, 0.1667, 0.3462], ["H", 0.3333, 0.5, 0.3462], ["H", 0.5, 0.8333, 0.3462], ["H", 0.6667, 0.6667, 0.3462], ["H", 0.6667, 0.1667, 0.3462], ["H", 0.8333, 0.5, 0.3462], ["H", 0.0, 0.8333, 0.3462], ["H", 1.0, 0.3333, 0.3462], ["Ga", 0.9977, 0.4983, 0.9994], ["Ga", 0.1655, 0.8301, 0.0025], ["Ga", 0.9975, 0.9973, 0.0026], ["Ga", 0.1613, 0.3334, 0.0012], ["Ga", 0.3271, 0.6664, 0.9992], ["Ga", 0.3296, 0.1654, 0.0018], ["Ga", 0.4976, 0.504, 0.0014], ["Ga", 0.663, 0.8334, 0.0001], ["Ga", 0.4954, 0.9969, 0.9994], ["Ga", 0.661, 0.3338, 0.9961], ["Ga", 0.8304, 0.666, 0.0006], ["Ga", 0.8319, 0.1638, 0.0011], ["N", 0.1624, 0.6622, 0.0148], ["N", 0.3329, 0.0006, 0.0152], ["N", 0.1647, 0.1679, 0.0147], ["N", 0.3288, 0.4999, 0.0138], ["N", 0.4934, 0.8314, 0.0142], ["N", 0.4977, 0.3348, 0.0131], ["N", 0.6659, 0.6689, 0.0148], ["N", 0.8304, 0.9971, 0.0152], ["N", 0.6636, 0.1681, 0.0118], ["N", 0.8289, 0.4962, 0.0125], ["N", 0.9979, 0.8305, 0.0143], ["N", 0.9946, 0.3318, 0.0147], ["Ga", 0.1664, 0.6654, 0.0563], ["Ga", 0.3341, 0.0001, 0.0566], ["Ga", 0.1668, 0.1674, 0.0566], ["Ga", 0.3327, 0.5004, 0.056], ["Ga", 0.4987, 0.833, 0.0559], ["Ga", 0.5006, 0.3338, 0.0556], ["Ga", 0.667, 0.6677, 0.0564], ["Ga", 0.8324, 0.9993, 0.0566], ["Ga", 0.6659, 0.1674, 0.055], ["Ga", 0.8326, 0.4988, 0.0552], ["Ga", 0.9995, 0.8325, 0.0565], ["Ga", 0.9991, 0.3335, 0.0563], ["N", 0.0, 0.5, 0.07], ["N", 0.1667, 0.8333, 0.07], ["N", 0.0, 0.0, 0.07], ["N", 0.1667, 0.3333, 0.07], ["N", 0.3333, 0.6667, 0.07], ["N", 0.3333, 0.1667, 0.07], ["N", 0.5, 0.5, 0.07], ["N", 0.6667, 0.8333, 0.07], ["N", 0.5, 0.0, 0.07], ["N", 0.6667, 0.3333, 0.07], ["N", 0.8333, 0.6667, 0.07], ["N", 0.8333, 0.1667, 0.07], ["Ga", 0.0, 0.5, 0.1123], ["Ga", 0.1667, 0.8333, 0.1123], ["Ga", 0.0, 0.0, 0.1123], ["Ga", 0.1667, 0.3333, 0.1123], ["Ga", 0.3333, 0.6667, 0.1123], ["Ga", 0.3333, 0.1667, 0.1123], ["Ga", 0.5, 0.5, 0.1123], ["Ga", 0.6667, 0.8333, 0.1123], ["Ga", 0.5, 0.0, 0.1123], ["Ga", 0.6667, 0.3333, 0.1123], ["Ga", 0.8333, 0.6667, 0.1123], ["Ga", 0.8333, 0.1667, 0.1123], ["N", 0.1667, 0.6667, 0.1262], ["N", 0.3333, 1.0, 0.1262], ["N", 0.1667, 0.1667, 0.1262], ["N", 0.3333, 0.5, 0.1262], ["N", 0.5, 0.8333, 0.1262], ["N", 0.5, 0.3333, 0.1262], ["N", 0.6667, 0.6667, 0.1262], ["N", 0.8333, 1.0, 0.1262], ["N", 0.6667, 0.1667, 0.1262], ["N", 0.8333, 0.5, 0.1262], ["N", 0.0, 0.8333, 0.1262], ["N", 1.0, 0.3333, 0.1262], ["Ga", 0.1667, 0.6667, 0.1685], ["Ga", 0.3333, 1.0, 0.1685], ["Ga", 0.1667, 0.1667, 0.1685], ["Ga", 0.3333, 0.5, 0.1685], ["Ga", 0.5, 0.8333, 0.1685], ["Ga", 0.5, 0.3333, 0.1685], ["Ga", 0.6667, 0.6667, 0.1685], ["Ga", 0.8333, 1.0, 0.1685], ["Ga", 0.6667, 0.1667, 0.1685], ["Ga", 0.8333, 0.5, 0.1685], ["Ga", 0.0, 0.8333, 0.1685], ["Ga", 1.0, 0.3333, 0.1685], ["N", 0.0, 0.5, 0.1824], ["N", 0.1667, 0.8333, 0.1824], ["N", 0.0, 0.0, 0.1824], ["N", 0.1667, 0.3333, 0.1824], ["N", 0.3333, 0.6667, 0.1824], ["N", 0.3333, 0.1667, 0.1824], ["N", 0.5, 0.5, 0.1824], ["N", 0.6667, 0.8333, 0.1824], ["N", 0.5, 0.0, 0.1824], ["N", 0.6667, 0.3333, 0.1824], ["N", 0.8333, 0.6667, 0.1824], ["N", 0.8333, 0.1667, 0.1824], ["Ga", 0.0, 0.5, 0.2247], ["Ga", 0.1667, 0.8333, 0.2247], ["Ga", 0.0, 0.0, 0.2247], ["Ga", 0.1667, 0.3333, 0.2247], ["Ga", 0.3333, 0.6667, 0.2247], ["Ga", 0.3333, 0.1667, 0.2247], ["Ga", 0.5, 0.5, 0.2247], ["Ga", 0.6667, 0.8333, 0.2247], ["Ga", 0.5, 0.0, 0.2247], ["Ga", 0.6667, 0.3333, 0.2247], ["Ga", 0.8333, 0.6667, 0.2247], ["Ga", 0.8333, 0.1667, 0.2247], ["N", 0.1667, 0.6667, 0.2385], ["N", 0.3333, 1.0, 0.2385], ["N", 0.1667, 0.1667, 0.2385], ["N", 0.3333, 0.5, 0.2385], ["N", 0.5, 0.8333, 0.2385], ["N", 0.5, 0.3333, 0.2385], ["N", 0.6667, 0.6667, 0.2385], ["N", 0.8333, 1.0, 0.2385], ["N", 0.6667, 0.1667, 0.2385], ["N", 0.8333, 0.5, 0.2385], ["N", 0.0, 0.8333, 0.2385], ["N", 1.0, 0.3333, 0.2385], ["H", 0.3333, 1.0, 0.2606], ["H", 0.1667, 0.1667, 0.2606], ["H", 0.3333, 0.5, 0.2606], ["H", 0.5, 0.8333, 0.2606], ["H", 0.6667, 0.6667, 0.2606], ["H", 0.6667, 0.1667, 0.2606], ["H", 0.8333, 0.5, 0.2606], ["H", 0.0, 0.8333, 0.2606], ["H", 1.0, 0.3333, 0.2606], ["O", 0.7923, 0.7455, 0.7986], ["O", 0.1973, 0.5815, 0.8284], ["O", 0.4826, 0.7947, 0.8455], ["Ta", 0.7917, 0.4715, 0.6737], ["O", 0.2584, 0.8087, 0.7983], ["O", 0.4962, 0.5029, 0.643], ["O", 0.5438, 0.01, 0.6423], ["N", 0.4798, 0.3612, 0.9127], ["N", 0.8425, 0.1813, 0.6461], ["O", 0.2659, 0.1367, 0.8316], ["O", 0.6332, 0.3527, 0.9562], ["Ta", 0.0108, 0.3265, 0.6674], ["O", 0.122, 0.468, 0.6981], ["O", 0.533, 0.8517, 0.9119], ["Ta", 0.1216, 0.772, 0.8861], ["O", 0.1603, 0.9088, 0.9131], ["Ta", 0.8779, 0.3145, 0.8142], ["Ta", 0.3229, 0.3647, 0.8979], ["O", 0.2669, 0.3869, 0.8119], ["O", 0.7332, 0.9012, 0.8231], ["O", 0.8019, 0.3036, 0.6919], ["O", 0.99, 0.9901, 0.6518], ["Ta", 0.1157, 0.6144, 0.7138], ["N", 0.3193, 0.507, 0.9182], ["Ta", 0.7488, 0.5368, 0.7934], ["Ta", 0.636, 0.6438, 0.6646], ["O", 0.9476, 0.5912, 0.7017], ["O", 0.319, 0.6486, 0.959], ["O", 0.1582, 0.2643, 0.8683], ["Ta", 0.4935, 0.691, 0.935], ["O", 0.1956, 0.8319, 0.964], ["O", 0.6341, 0.2959, 0.87], ["Ta", 0.2072, 0.0924, 0.7458], ["O", 0.1722, 0.1946, 0.9174], ["O", 0.1569, 0.6249, 0.7531], ["Ta", 0.1488, 0.214, 0.8291], ["O", 0.9656, 0.0211, 0.8571], ["O", 0.7446, 0.0981, 0.862], ["O", 0.9744, 0.4815, 0.6485], ["Ta", 0.6816, 0.0046, 0.9338], ["O", 0.0144, 0.3221, 0.907], ["Ta", 0.6902, 0.1184, 0.6756], ["O", 0.5054, 0.0155, 0.6926], ["Ta", 0.9309, 0.1634, 0.8786], ["O", 0.7425, 0.1344, 0.8048], ["O", 0.4013, 0.4978, 0.8629], ["O", 0.8975, 0.4267, 0.8484], ["Ta", 0.0168, 0.1498, 0.9409], ["O", 0.4717, 0.0459, 0.8279], ["O", 0.7466, 0.5793, 0.7536], ["O", 0.2402, 0.9025, 0.6455], ["O", 0.0123, 0.1936, 0.6925], ["O", 0.8388, 0.133, 0.9619], ["Ta", 0.3707, 0.8778, 0.666], ["O", 0.3431, 0.1301, 0.7225], ["O", 0.2476, 0.865, 0.8559], ["Ta", 0.9242, 0.99, 0.6893], ["O", 0.1252, 0.3227, 0.9617], ["O", 0.6911, 0.8045, 0.7494], ["O", 0.5155, 0.5414, 0.9621], ["O", 0.0414, 0.9997, 0.7209], ["O", 0.7091, 0.5406, 0.8355], ["Ta", 0.5836, 0.2564, 0.9093], ["Ta", 0.2731, 0.9666, 0.8193], ["Ta", 0.3757, 0.6054, 0.8358], ["O", 0.2421, 0.0165, 0.7793], ["O", 0.959, 0.6262, 0.7969], ["O", 0.6866, 0.8087, 0.6436], ["O", 0.538, 0.6592, 0.6955], ["O", 0.7544, 0.0087, 0.693], ["O", 0.6249, 0.655, 0.9143], ["O", 0.6944, 0.1777, 0.9218], ["Ta", 0.6607, 0.6441, 0.7254], ["O", 0.9352, 0.6821, 0.8727], ["Ta", 0.6089, 0.9927, 0.8309], ["O", 0.2462, 0.2701, 0.7602], ["Ta", 0.3133, 0.9896, 0.9425], ["N", 0.8532, 0.0406, 0.9111], ["O", 0.3172, 0.1341, 0.9622], ["Ta", 0.7861, 0.4901, 0.8656], ["N", 0.6725, 0.5156, 0.6947], ["O", 0.4259, 0.0801, 0.9075], ["O", 0.0625, 0.8666, 0.8244], ["O", 0.2563, 0.7786, 0.6988], ["Ta", 0.922, 0.9089, 0.823], ["Ta", 0.1396, 0.5029, 0.9309], ["O", 0.0194, 0.0685, 0.8004], ["O", 0.0104, 0.0102, 0.963], ["Ta", 0.6338, 0.7943, 0.7879], ["O", 0.7583, 0.4826, 0.9075], ["O", 0.3612, 0.7251, 0.6465], ["O", 0.4797, 0.5272, 0.7436], ["N", 0.4697, 0.6195, 0.7984], ["N", 0.1507, 0.6364, 0.9039], ["O", 0.9837, 0.2464, 0.8353], ["O", 0.1549, 0.355, 0.6436], ["O", 0.5516, 0.9023, 0.7911], ["O", 0.8043, 0.7911, 0.6973], ["N", 0.6339, 0.8429, 0.9606], ["Ta", 0.6595, 0.5318, 0.9377], ["Ta", 0.1216, 0.6217, 0.7935], ["O", 0.7575, 0.3746, 0.7954], ["O", 0.8073, 0.6506, 0.9612], ["O", 0.0199, 0.4113, 0.788], ["O", 0.5392, 0.4031, 0.7897], ["O", 0.0217, 0.5011, 0.9602], ["Ta", 0.4002, 0.431, 0.7775], ["O", 0.8049, 0.6223, 0.6464], ["O", 0.667, 0.3234, 0.6472], ["O", 0.487, 0.0005, 0.9587]]}, "definitions": "The barrier for holes is the channel's valence edge less the insulator's, and that for electrons is the insulator's conduction edge less the channel's. By our own rule, the glass's valence edge passes over one filled level for every 20 anions, which in oxides usually puts it 0.2 to 0.7 eV under the highest, and with nitrogen can put it further. Its conduction edge passes over up to as many empty levels that are spread over fewer than ten atoms.", "run_times": ["r²SCAN and HSE06 on the channel's crystal (4 atoms): 11 s on 16 vCPUs (Intel Xeon).", "melt, quench and vibrations of the glass with PET-MAD, 6 runs (98 atoms): 808 to 2,066 s each on 4 vCPUs (AMD EPYC, Intel Xeon).", "r²SCAN relaxation of the glass in the DFT code, 6 runs (98 atoms): 106 to 384 s each on 16 vCPUs (AMD EPYC).", "levels of the glass in the DFT code, once with HSE06 and twice with dielectric-dependent PBE0, 6 runs (98 atoms): 179 to 394 s each on 16 vCPUs (AMD EPYC).", "melt and quench of the insulator on the channel with PET-MAD, 10 runs (278 atoms): 746 to 6,553 s each on 16 vCPUs (AMD EPYC, Intel Xeon).", "r²SCAN relaxation of the stack in the DFT code, 10 runs (368 atoms): 417 to 1,246 s each on 16 vCPUs (AMD EPYC, Intel Xeon)."]}